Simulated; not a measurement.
{"formula": "MnNi6Rh5", "space_group": "Immm", "property": "Bader charges", "method": {"name": "r²SCAN, with Bader's analysis of the density", "program": "our DFT code", "known_error": "In our tests on over 100 crystals, our DFT code's and VASP's mean charges of an element differed by 0.01 e in the median, and by about 0.3 e at most, in perchlorates, where our DFT code's match a calculation with all the electrons."}, "notes": ["Sites are numbered by element in the order of the structure's list, and are given only where an element's atoms differ by 0.05 e or more.", "A Bader charge is not an oxidation state: in a salt it's usually smaller, and in an alloy it also counts how the atoms share the space.", "Our own script averages the atoms' charges, and gives any maximum of the density on a bond between two like atoms of a non-metal or metalloid to those atoms.", "Electrons between the atoms, as in an electride, count as an atom's unless the density has a maximum there.", "The remaining notes are on the crystal's structure and ground state.", "r²SCAN can give a metal moments that are too large, or that the real one lacks, and can choose the wrong order."], "caution": "The crystal's structure or ground state is in some doubt; see the notes after the results.", "values": {"mean_charges_e": {"Mn": 0.77, "Ni": 0.1, "Rh": -0.27}, "charges_of_unlike_sites_e": {"Rh1": -0.18, "Rh2": -0.2, "Rh3": -0.39}, "mean_basin_volumes_Å3": {"Mn": 10.2, "Ni": 10.9, "Rh": 14.7}}, "structure": {"cell": {"a": 3.692, "b": 7.295, "c": 11.057}, "sites": [["Mn", "2a", 0, 0, 0], ["Ni", "4h", 0, 0.2475, 0.5], ["Ni", "8l", 0, 0.2507, 0.1657], ["Rh", "2d", 0.5, 0, 0.5], ["Rh", "4i", 0, 0, 0.3311], ["Rh", "4j", 0.5, 0, 0.1645]], "relaxed_in": "r²SCAN", "starting_structure": "a calculated one from the Alexandria database"}, "ground_state": {"method": "r²SCAN", "program": "our DFT code", "energy_above_hull_meV_per_atom": 48, "magnetic_order": "ferromagnetic"}, "notes_on_the_results": {"notes": ["The remaining notes are on the crystal's structure and ground state.", "The ground state leaves out spin–orbit coupling, which is strong on Rh, and can change or remove the moments, and with them the order and any gap."]}, "run_times": {"this_property": ["Our DFT code, r²SCAN single point with Bader charges (12 atoms, 675 k-points, spin-polarised): 39 s on 16 vCPUs (AMD EPYC)."]}}